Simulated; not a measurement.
{"material": "BiClTe on GaS", "family": "stacked monolayers of unlike semiconductors", "design": {"first": "GaS", "second": "BiClTe"}, "what": "The band offsets of one monolayer on another. The barrier for an electron is the second sheet's conduction edge less the first's, and for a hole the first's valence edge less the second's. Where a sheet's two faces are of different elements, the one named last faces the other sheet. A polar sheet's free structure may be given either way up. No sheet's stability was tested. Structures are Cartesian, in Å.", "method": "The programs are VASP 6.6.1 (our patched build r9) and our DFT code, both without spin polarisation. Each free sheet is relaxed in r²SCAN+rVV10 in VASP, within its structure type, after a rough relaxation in PBEsol. Its band edges against the vacuum are from HSE06 in VASP, plus a shift by spin–orbit coupling. Its r²SCAN edges, which are given for comparison, are also VASP's, without the coupling. For GaS, the spin–orbit shift is from r²SCAN in VASP. For BiClTe, the spin–orbit shift is the difference between HSE06's bands with and without the coupling, in our DFT code. That sheet's bands are then interpolated onto a finer k-mesh, with the help of r²SCAN's bands with the coupling, also from our DFT code. The rise in the vacuum level across BiClTe is from HSE06 in VASP, plus what the coupling adds to it in our DFT code's HSE06. A slightly strained common cell gives the spacing, the binding and the dipole that joining makes, which is added to the offsets. The stack is relaxed in r²SCAN+rVV10 in VASP, with no dipole correction. Its binding and dipole are from single points in r²SCAN+rVV10 in our DFT code, with a dipole correction and without spin–orbit coupling. The common cell stands for a twisted or incommensurate stack, on which the spacing and binding depend. The sheets' mixing of states and screening of each other are left out, as are excitons, and an alloy is one ordered cell. The check against measurements used only VASP, with spin–orbit shifts from r²SCAN, so the steps in our DFT code are untested against measurement.", "check_against_measurements": {"summary": "No barrier for electrons was scored against a measurement in this family. Five between dichalcogenides of Mo, W or Pt were missed by 0.07 eV on average (Baranowski 2017, Li 2021, Catanzaro 2023, Zhao 2024, Zhang 2025). The one that was found for another sheet, from MoS₂ into BN, is converted from two measurements for holes that disagree (Xing 2020, Huberich 2026), and the calculation is 1.3 eV under their mean. The barrier for holes failed its check, mostly through doubtful measurements that it missed by up to 2.8 eV, as from WSe₂ into SnS₂ (Zribi 2019). It was 0.4 to 0.5 eV too small into BN from three dichalcogenides (Ulstrup 2019, Sushko 2020, Magorrian 2022), and 0.4 too large from MoSe₂ into PbI₂ (Xiao 2020). From WS₂ into GaS it is 0.97 eV, against 0.58 for stoichiometric GaS and 0.92 for a sulphur-poor film (Lu 2021). The least change below is a guess from those misses. No binding energy was checked.", "properties": {"barrier for electrons": {"bar": "unchecked", "least_change_taken_as_resolved": "0.6 eV"}}, "failed": {"barrier for holes": "an error in a change of 1.12 eV, against a bar of 0.35 and 1.07 for predicting no change, mostly through three doubtful measurements among nine"}}, "first": {"name": "GaS", "formula": "GaS", "structure_type": "like GaSe, with pairs of bonded cations", "edges_against_the_facing_vacuum_eV": {"r2SCAN": {"valence": -6.477, "conduction": -3.628}, "HSE06": {"valence": -6.811, "conduction": -3.51}, "HSE06_with_spin_orbit_shift": {"valence": -6.807, "conduction": -3.509}}, "edges_in_this_cell's_zone": ["0.34 Å⁻¹ from Γ", "M"], "gap_eV": 3.297, "least_direct_gap_eV": 3.82, "vacuum_rise_from_far_to_facing_side_eV": 0.0, "before_relaxing": {"symbols": ["S", "Ga", "Ga", "S"], "cell": [[3.4958, 0.0, 0.0], [-1.7479, 3.027452, 0.0], [0.0, 0.0, 18.517846]], "positions": [[0.0, 2.018301, 7.0], [0.0, 0.0, 8.038923], [0.0, 0.0, 10.478923], [0.0, 2.018301, 11.517846]]}, "relaxed": {"symbols": ["S", "Ga", "Ga", "S"], "cell": [[3.574396, 0.0, 0.0], [-1.787198, 3.095518, 0.0], [0.0, 0.0, 18.595889]], "positions": [[-0.0, 2.063679, 7.0], [-0.0, 0.0, 8.078039], [-0.0, 0.0, 10.51785], [-0.0, 2.063679, 11.595889]]}}, "second": {"name": "BiClTe", "formula": "BiTeCl", "structure_type": "octahedra, like CdI₂", "edges_against_the_facing_vacuum_eV": {"r2SCAN": {"valence": -6.131, "conduction": -3.958}, "HSE06": {"valence": -6.347, "conduction": -3.876}, "HSE06_with_spin_orbit_shift": {"valence": -5.883, "conduction": -4.546}}, "edges_in_this_cell's_zone": ["Γ", "Γ"], "gap_eV": 1.337, "least_direct_gap_eV": 1.337, "vacuum_rise_from_far_to_facing_side_eV": -1.3, "before_relaxing": {"symbols": ["Cl", "Bi", "Te"], "cell": [[3.7752, 0.0, 0.0], [-1.8876, 3.269419, 0.0], [0.0, 0.0, 17.550974]], "positions": [[0.0, 2.179613, 7.0], [0.0, 0.0, 8.489593], [1.8876, 1.089806, 10.550974]]}, "relaxed": {"symbols": ["Cl", "Bi", "Te"], "cell": [[4.247868, 0.0, 0.0], [-2.123934, 3.678762, 0.0], [0.0, 0.0, 17.38931]], "positions": [[-0.0, 2.452508, 7.0], [-0.0, 0.0, 8.623537], [2.123934, 1.226254, 10.38931]]}}, "alignment": "type I, with both carriers lowest in BiClTe", "barriers_from_first_into_second_eV": {"electron": -1.015, "hole": -0.945}, "stack": {"principal_strains": [[0.0147, 0.0147], [-0.0141, -0.0141]], "spacing_A": 3.609, "rigid_binding_meV_per_A2": 11.34, "rise_of_second_sheet_by_the_dipole_eV": 0.021, "before_relaxing": {"symbols": ["S", "Ga", "Ga", "S", "S", "Ga", "Ga", "S", "S", "Ga", "Ga", "S", "S", "Ga", "Ga", "S", "Cl", "Bi", "Te", "Cl", "Bi", "Te", "Cl", "Bi", "Te"], "cell": [[7.253909, 0.0, 0.0], [-3.626954, 6.282069, 0.0], [0.0, 0.0, 25.477199]], "positions": [[0.0, 2.094024, 7.0], [0.0, 0.0, 8.078039], [0.0, 0.0, 10.51785], [0.0, 2.094024, 11.595889], [-1.813477, 5.235058, 7.0], [-1.813477, 3.141035, 8.078039], [-1.813477, 3.141035, 10.51785], [-1.813477, 5.235058, 11.595889], [3.626954, 2.094024, 7.0], [3.626954, 0.0, 8.078039], [3.626954, 0.0, 10.51785], [3.626954, 2.094024, 11.595889], [1.813477, 5.235058, 7.0], [1.813477, 3.141035, 8.078039], [1.813477, 3.141035, 10.51785], [1.813477, 5.235058, 11.595889], [2.72797, 0.17, 18.477199], [3.936954, 2.264023, 16.853662], [1.518985, 2.264023, 15.087889], [-0.898985, 2.264023, 18.477199], [0.31, 4.358046, 16.853662], [-2.107969, 4.358046, 15.087889], [2.72797, 4.358046, 18.477199], [0.31, 0.17, 16.853662], [5.145939, 0.17, 15.087889]]}, "relaxed": {"symbols": ["S", "Ga", "Ga", "S", "S", "Ga", "Ga", "S", "S", "Ga", "Ga", "S", "S", "Ga", "Ga", "S", "Cl", "Bi", "Te", "Cl", "Bi", "Te", "Cl", "Bi", "Te"], "cell": [[7.253909, 0.0, 0.0], [-3.626954, 6.282069, 0.0], [0.0, 0.0, 25.609525]], "positions": [[-0.000483, 2.094304, 7.000541], [-0.000668, 0.00043, 8.0524], [-0.001927, 0.001745, 10.493866], [-0.005592, 2.093663, 11.553794], [-1.812887, 5.235515, 7.001697], [-1.81408, 3.14117, 8.052937], [-1.81506, 3.139621, 10.495747], [-1.810823, 5.242551, 11.540649], [3.6272, 2.094201, 7.0], [3.628522, 0.000936, 8.052709], [3.630212, 0.003355, 10.494673], [3.628543, 2.094535, 11.560149], [1.813645, 5.233871, 7.00095], [1.81344, 3.139328, 8.053119], [1.814027, 3.137124, 10.496436], [1.815257, 5.227491, 11.548444], [2.724234, 0.165362, 18.608771], [3.937224, 2.263543, 16.956262], [1.525374, 2.264739, 15.155671], [-0.893812, 2.264506, 18.608853], [0.310671, 4.357756, 16.954652], [-2.111665, 4.34844, 15.16403], [2.724659, 4.363038, 18.609525], [0.309582, 0.170866, 16.955351], [5.143088, 0.178586, 15.158196]]}}, "run_times": ["HSE06 bands of a free sheet in our DFT code, on 12×12 k-points (3 atoms): 20 s on 16 vCPUs (Intel Xeon).", "HSE06 bands of a free sheet with spin–orbit coupling in our DFT code, on 12×12 k-points (3 atoms): 348 s on 16 vCPUs (Intel Xeon).", "r²SCAN bands of a free sheet with spin–orbit coupling in our DFT code, on 24×24 k-points (3 atoms): 67 s on 16 vCPUs (AMD EPYC).", "single point in r²SCAN+rVV10, in our DFT code, 3 runs (9 to 25 atoms): 10 to 17 s each on 8 vCPUs (AMD EPYC, Intel Xeon)."]}